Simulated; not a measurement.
{"formula": "Ba5ZrN4F2", "space_group": "Amm2", "property": "elastic stiffness", "method": {"name": "r²SCAN, from the stresses under strains of about 1% with the atoms relaxed, at 0 K", "program": "dft", "known_error": "In our tests of r²SCAN on semiconductors and insulators without moments, the bulk modulus was typically 6% from the measured one (167 crystals), and the shear modulus 4%, mostly too high (57)."}, "notes": ["The constants are the independent ones, in Voigt's notation, with x along a and y in the plane of a and b.", "The first three moduli are a polycrystal's, as Hill's means of Reuss's and Voigt's bounds, and they give the sound speeds and the Debye temperature. The hydrostatic bulk modulus is a single crystal's, in the limit of zero pressure. The minimum conductivity is Cahill's estimate of what vibrations alone would carry in the same solid fully disordered, at high temperature, and isn't the crystal's.", "An elastically stable crystal can still have unstable vibrations.", "The remaining notes are on the crystal's structure and ground state.", "The gap in r²SCAN is typically 20 to 30% too narrow, by our tests."], "values": {"bulk_modulus_GPa": 58.7, "shear_modulus_GPa": 20.6, "young_modulus_GPa": 55.3, "poisson_ratio": 0.34, "elastically_stable": true, "elastic_constants_GPa": {"C11": 93.0, "C12": 45.4, "C13": 37.5, "C22": 77.1, "C23": 40.1, "C33": 117, "C44": 14.8, "C55": 18.4, "C66": 19.7}, "density_g_per_cm3": 5.45, "hydrostatic_bulk_modulus_GPa": 58.2, "bulk_modulus_bounds_GPa": [58.2, 59.2], "shear_modulus_bounds_GPa": [19.7, 21.5], "universal_anisotropy_index": 0.48, "bulk_over_shear_modulus": 2.85, "young_moduli_along_x_y_z_GPa": [64.3, 50.3, 93.0], "linear_compressibilities_along_x_y_z_per_TPa": [5.32, 7.64, 4.23], "longitudinal_sound_speed_km_per_s": 3.98, "transverse_sound_speed_km_per_s": 1.94, "mean_sound_speed_km_per_s": 2.18, "debye_temperature_K": 232, "minimum_lattice_thermal_conductivity_W_per_m_K": 0.55}, "structure": {"cell": {"a": 7.802, "b": 10.595, "c": 6.431}, "sites": [["Ba", "2a", 0, 0, 0], ["Ba", "8f", 0.2785, 0.1802, 0.4903], ["Zr", "2b", 0.5, 0, 0.0132], ["N", "4c", 0.2805, 0, 0.2041], ["N", "4e", 0.5, 0.1608, 0.8215], ["F", "4d", 0, 0.2116, 0.7641]], "relaxed_in": "r²SCAN", "starting_structure": "a calculated one from the Alexandria database"}, "ground_state": {"method": "r²SCAN", "program": "dft", "energy_above_hull_meV_per_atom": 35, "magnetic_order": "none"}, "run_times": {"this_property": ["r²SCAN relaxation in a fixed cell for the elastic constants, 7 runs (12 atoms, 72 k-points): from 6 s (1 step) to 21 s (5 steps) on 16 vCPUs (AMD EPYC), summing to 1.8 min."]}}